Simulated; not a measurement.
{"formula": "VTeSe", "space_group": "C2/m", "property": "relaxed structure and formation energy", "method": {"name": "r²SCAN+rVV10", "program": "dft", "known_error": "On layered crystals in our tests, it missed measured formation enthalpies by 0.08 eV per atom and volumes by 1.9% on average. Its competing phases and elements may have used any of our builds. Put on one zero, their energies agreed within 0.13 meV per atom in nine of ten, but about one magnetic run in fifty ended in another state."}, "notes": ["The values with spin–orbit coupling rest on a further run, with no atom moved and the spins started along c. All the others leave it out.", "The hull is built from a list of measured and predicted phases of these elements, in the same method. Most of those were relaxed by a learned potential and then loosely by DFT, which in a few left the potential's cell as it was.", "In our tests the cohesive energies of 22 transition metals missed by 0.4 eV per atom on average, and a compound carries its elements' errors in proportion.", "The states at the Fermi level are averaged over about 0.1 eV.", "The formation energy is relative to bcc V, trigonal Te and trigonal Se.", "Without a U, r²SCAN+rVV10 can turn an insulating sulfide or selenide with moments into a metal, as r²SCAN did GaV₄S₈ in our tests, though most such metals had no gap in HSE06 either.", "r²SCAN+rVV10 can give a metal moments that are too large, or that the real one lacks, and can choose the wrong order."], "caution": "Some of these results are doubtful; see the notes after them.", "structure": {"cell": {"a": 6.003, "b": 3.641, "c": 13.016, "beta": 90.56}, "sites": [["V", "4i", 0.0012, 0, 0.2216], ["Te", "4i", 0.333, 0, 0.6392], ["Se", "4i", 0.3332, 0, 0.1142]], "relaxed_in": "r²SCAN+rVV10", "before_relaxation": {"source": "a calculated one from the Open Quantum Materials Database", "space_group": "R-3m", "cell": {"a": 3.518, "c": 40.3}, "sites": [["V", "6c", 0, 0, 0.0875], ["Te", "6c", 0, 0, 0.2908], ["Se", "6c", 0, 0, 0.4562]]}}, "values": {"formation_energy_eV_per_atom": -0.653, "energy_above_hull_meV_per_atom": 99, "cohesive_energy_eV_per_atom": 4.03, "band_gap_eV": 0.0, "states_at_fermi_level_per_eV_per_atom": 0.4, "unenhanced_sommerfeld_coefficient_mJ_per_K2_per_mol_of_atoms": 0.93, "density_g_per_cm3": 6.01, "volume_Å3_per_atom": 23.7, "magnetic_order": "antiferromagnetic", "kind_of_order_is_decided_in_this_method": false, "net_moment_μB_per_formula_unit": 0.0, "formation_energy_with_spin_orbit_eV_per_atom": -0.652, "band_gap_with_spin_orbit_eV": 0.0, "states_at_fermi_level_with_spin_orbit_per_eV_per_atom": 0.42, "dimensions_of_bonding": 2, "is_polar": false, "nearest_neighbours_Å": {"V–Se": 2.45, "V–Te": 2.72}, "neighbours": {"V": "3 Se (1 at 2.45 and 2 at 2.50 Å) and 3 Te (1 at 2.72 and 2 at 2.75 Å) [VSe₃Te₃ octahedron, angles 80 to 95°]", "Te": "3 V (1 at 2.72 and 2 at 2.75 Å)", "Se": "3 V (1 at 2.45 and 2 at 2.50 Å)"}, "shortest_distances_of_other_pairs_Å": {"V–V": 3.51}, "lowest_mixture_of_other_formulas": [{"formula": "V3Se4", "space_group": "C2/m", "share_of_atoms": 0.583, "formation_energy_eV_per_atom": -1.055, "structure_is_from": "the Materials Project"}, {"formula": "VTe2", "space_group": "Pa-3", "share_of_atoms": 0.25, "formation_energy_eV_per_atom": -0.547, "structure_is_by_analogy": true}, {"formula": "Te", "share_of_atoms": 0.167}], "energy_above_that_mixture_meV_per_atom": 99}, "notes_on_the_results": {"notes": ["DFT reaches this structure both by itself and after a learned potential has taken the relaxation's first steps. No distortion of lower symmetry was looked for, except any that an order of spins or orbitals brings, so the crystal may be unstable against one.", "The crystal's relaxation began in space group R-3m with 6 atoms in the primitive cell, and didn't keep that symmetry.", "Through its 3 Te and 3 Se, V shares edges with 6 V.", "The strongest bonds, judged by their lengths, form layers, and the shortest contact between those is Se–Se at 3.60 Å.", "Another structure of this formula, one from Alexandria in space group C2/m too but with its atoms arranged differently, lies 22 meV per atom below the crystal. That structure has a formation energy of −0.675 eV per atom and 23.7 Å³ per atom, and is listed with 6 atoms in its primitive cell. On its own mesh of k-points, that structure's gap is zero in r²SCAN+rVV10 (a full calculation may find another magnetic order, and a gap that differs by about 1 eV).", "The magnetic order is undecided, since the lowest states are too close to rank with confidence.", "The starting structure's symmetry leaves electrons in a partly filled degenerate level, so strains that split it were tried too, and led to this state."]}, "run_times": {"relaxation_and_ground_state": ["The learned potential PET-OMat, first guess at the structure, which DFT may not use (6 atoms): 12 s on 4 vCPUs (AMD EPYC).", "r²SCAN+rVV10 single point, 12 runs (6 atoms): from 10 s (100 k-points, spin-polarised) to 31 s (361 k-points, spin-polarised, light settings) on 4 vCPUs (Intel Xeon), summing to 3.4 min.", "r²SCAN+rVV10 single point, 23 runs (spin-polarised, light settings): from 6 s (12 atoms, 169 k-points) to 76 s (24 atoms, 196 k-points) on 16 vCPUs, summing to 6.3 min.", "r²SCAN+rVV10 relaxation, 22 runs (spin-polarised): from 10 s (6 atoms, 242 k-points, 8 steps) to 7.9 min (24 atoms, 96 k-points, 14 steps) on 16 vCPUs, summing to 24 min.", "r²SCAN+rVV10 single point with band energies (12 atoms, 392 k-points, bands at 228 k-points, spin-polarised): 77 s on 16 vCPUs (Intel Xeon).", "r²SCAN+rVV10 single point with density of states (12 atoms, 64 k-points, 512-point k-mesh for the density of states, spin-polarised): 23 s on 16 vCPUs (Intel Xeon).", "r²SCAN+rVV10+SOC single point with density of states (12 atoms, 64 k-points, 512-point k-mesh for the density of states): 51 s on 16 vCPUs (AMD EPYC).", "Together these used 8.9 vCPU-hours."]}}